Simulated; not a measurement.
{"formula": "LaPt4Zn", "space_group": "P-6m2", "property": "optical response and colour of a metal", "method": {"name": "r²SCAN", "program": "dft", "known_error": "In our tests on 21 metals, its reflectance near 633 nm missed the measured one by 4 percentage points in the median, but by 19 to 28 in copper, TiN and AuAl₂, and in an earlier test by 38 in VN."}, "notes": ["The spectrum is that of independent particles, without local fields or spin–orbit coupling. The free electrons' damping isn't calculated, but taken as 0.1 eV. The transitions between bands are smeared by 0.1 eV, and their lifetimes, which would smooth peaks and dips, are left out.", "A reflectance is a flat surface's at normal incidence, and the colour is that of its mirror reflection in daylight. They and ε are means over polarisations. The film is free-standing and has that mean ε, and the sunlight is AM1.5G. The sphere is far smaller than the wavelength, and a value for a range is a mean over photon energy. The dip is the lowest clear local minimum from 390 to 750 nm, and its place is only rough.", "r²SCAN misplaces the f levels of La, so the transitions from or to them are unreliable.", "The lowest plasmon is taken as the first energy at which ε₁ rises through zero with an ε₂ under 2, or under 5 if that zero is sharp."], "structure": {"cell": {"a": 5.464, "c": 4.284}, "sites": [["La", "1a", 0, 0, 0], ["Pt", "1c", "1/3", "2/3", 0], ["Pt", "3k", 0.5018, 0.4982, 0.5], ["Zn", "1e", "2/3", "1/3", 0]], "relaxed_in": "r²SCAN", "starting_structure": "a guess, made by putting other elements into another crystal's structure, and relaxing or resizing it with learned potentials"}, "values": {"unscreened_plasma_energy_of_free_electrons_eV": 3.86, "least_unscreened_plasma_energy_over_polarisations_eV": 3.47, "polarisation_of_plasmon_and_onset": "along c", "lowest_plasmon_eV": null, "interband_onset_eV": null, "reflectance_percent": {"450 nm": 48, "550 nm": 57, "633 nm": 57, "650 nm": 58}, "permittivity_at_633_nm": {"ε1": -2.2, "ε2": 21}, "dip_in_reflectance": {"wavelength_nm": 450, "reflectance_percent": 47}, "interband_ε2": {"0.5 eV": 45, "0.75 eV": 49, "1 eV": 40, "1.25 eV": 41, "1.5 eV": 27, "2 eV": 20, "3 eV": 17, "5 eV": 6.6}, "plasmonic_quality_−ε1/ε2_at_633_nm": 0.1, "colour_CIELAB": {"L*": 79, "a*": -2, "b*": 6, "C*": 6}, "sunlight_absorbed_by_an_opaque_piece_percent": 41, "daylight_through_a_10_nm_film_percent": 23, "width_of_hyperbolic_range_eV": 0.0, "absorption_of_a_small_sphere_in_water_um2_per_um3": {"400 to 700 nm": 15, "700 to 1350 nm": 4.6}, "mean_interband_ε2_from_800_to_2500_nm": 41}, "ground_state": {"method": "r²SCAN", "program": "dft", "energy_above_hull_meV_per_atom": 51, "magnetic_order": "none"}, "notes_on_the_results": {"notes": ["The free electrons' plasma energy is 3.86 eV (3.5 across c and 4.5 along c). The plasmon is given for light polarised along c, where the crystal conducts best. That polarisation's ε₁ first rises through zero at 0.91 eV, but with an ε₂ of 47 that is too damped to count as a plasmon. That polarisation has no plasmon up to 24 eV.", "For light polarised along c, the ε₂ of the transitions between bands is already over 1 at 0.3 eV, the lowest energy that is looked at, so no onset is given.", "The absorption of a small sphere of it in water has no strong, clear peak between 0.5 and 5 eV, but rises to 67 μm² per μm³ by 5 eV. The sphere's plasmon needs ε₁ near −3.5 and a small ε₂.", "From 2.55 eV to 3.04 eV, ε₁ is negative for one polarisation and positive for another, and that is the widest of several such stretches. But to count as hyperbolic it has to be larger in size than ε₂ in both, and no such range is 0.05 eV wide. Within that stretch it comes nearest at 2.80 eV, where ε is 4.7 + 15i across c and −4.0 + 13i along c.", "The remaining notes are on the crystal's structure and ground state.", "The crystal lies 51 meV per atom above another structure of this formula, one built by analogy with a form of LaNi₄Al, in space group Cmmm."]}, "run_times": {"this_property": ["r²SCAN single point with independent-particle optics (6 atoms, 640 k-points, 114 bands, k·p interpolation between the k-points): 75 s on 4 vCPUs (AMD EPYC)."]}}